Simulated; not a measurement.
{"formula": "C4H14F2N2O10P2U2", "space_group": "P-1", "property": "orbital make-up of the electronic states", "method": {"name": "r²SCAN+rVV10, with Löwdin's projections of the states", "program": "our DFT code", "known_error": "In our tests on 61 crystals, our DFT code and VASP agreed within 0.05 eV on a centre and 1 point on a share nine times in ten, but another choice of orbitals often changes a share by 10 to 60% of itself, and typically moves a centre by 0.1 eV, or by 0.3 for an early metal's d and 0.7 for a metal's p."}, "notes": ["Our DFT code projects the states on free atoms' orbitals, made orthogonal by Löwdin's method, and our own script averages over energy, so counts and shares are approximate.", "A shell's centre is the mean energy of the middle 80% of its filled states, over all its element's atoms, and its marks are the means around their 10% and 90% points. Its count includes its share of the bonds, so a formally empty shell has one too.", "Energies are from the valence-band top, and states are counted down to −12 eV. A shell may have gaps between its marks, so its centre is a mean and needn't be a level. Weight in a distant band can pull a mark far out, and the centre too.", "In reality the 5f states of U are much changed by spin–orbit coupling and by correlation, which are left out, so their figures are only a rough guide.", "The shares of the highest filled and the lowest empty state are means over any states that are degenerate with them. Those within 0.3 eV can differ, since a flatter band nearby can outweigh that state.", "The rest of the states lies in shells that aren't named, such as most elements' outer s, or in no orbital, as between the atoms. Most metals' empty p shells aren't projected on, so their neighbours' counts and shares take in part of that weight.", "The d shell of U is wide enough to take in part of the neighbours' states, so its weight in the filled states can be too high.", "The remaining notes are on the crystal's structure and ground state.", "Where empty 5f levels set the gap, that in r²SCAN+rVV10 can be far narrower than a hybrid functional's, and we haven't tested it against measurement.", "With spin–orbit coupling a gap in r²SCAN+rVV10 is usually too narrow, so it needn't be nearer the real one than the gap without."], "caution": "Some of these results are doubtful; see the notes after them.", "structure": {"cell": {"a": 6.563, "b": 6.883, "c": 9.009, "alpha": 102.76, "beta": 109.6, "gamma": 97.99}, "sites": [["N", "2i", 0.1791, 0.4077, 0.4887], ["H", "2i", 0.0664, 0.8024, 0.7272], ["H", "2i", 0.11, 0.7979, 0.5437], ["H", "2i", 0.1488, 0.4582, 0.7174], ["H", "2i", 0.2376, 0.4851, 0.4184], ["H", "2i", 0.2718, 0.3609, -0.0226], ["H", "2i", 0.2776, 0.3048, 0.5106], ["H", "2i", 0.3728, 0.6327, 0.7127], ["U", "2i", 0.3159, 0.882, 0.2558], ["C", "2i", 0.0578, 0.703, 0.6123], ["C", "2i", 0.1996, 0.551, 0.6466], ["P", "2i", 0.1807, 0.3303, 0.0927], ["O", "2i", 0.0728, 0.7191, 0.9901], ["O", "2i", 0.0797, 0.889, 0.3123], ["O", "2i", 0.2668, 0.5274, 0.2367], ["O", "2i", 0.2651, 0.1567, 0.1547], ["O", "2i", 0.4394, 0.1262, 0.7879], ["F", "2i", 0.5014, 0.1797, 0.4847]], "relaxed_in": "r²SCAN+rVV10", "starting_structure": "a measured one from the Crystallography Open Database"}, "values": {"filled_shells": {"N 2p": {"electrons_per_atom": 3.6, "centre_eV": -6.86, "lower_mark_eV": -10.2, "upper_mark_eV": -2.9}, "H 1s": {"electrons_per_atom": 0.7, "centre_eV": -5.03, "lower_mark_eV": -9.2, "upper_mark_eV": -1.6}, "U 6d": {"electrons_per_atom": 1.7, "centre_eV": -3.3, "lower_mark_eV": -5.5, "upper_mark_eV": -1.9}, "U 5f": {"electrons_per_atom": 2.6, "centre_eV": -1.54, "lower_mark_eV": -3.9, "upper_mark_eV": -0.2}, "C 2p": {"electrons_per_atom": 2.9, "centre_eV": -4.73, "lower_mark_eV": -8.4, "upper_mark_eV": -2.5}, "P 3p": {"electrons_per_atom": 1.4, "centre_eV": -4.96, "lower_mark_eV": -6.9, "upper_mark_eV": -2.8}, "O 2p": {"electrons_per_atom": 4.7, "centre_eV": -2.23, "lower_mark_eV": -5.3, "upper_mark_eV": -0.6}, "F 2p": {"electrons_per_atom": 5.5, "centre_eV": -3.16, "lower_mark_eV": -4.3, "upper_mark_eV": -1.9}}, "shares_within_0.3_eV_of_the_valence_band_top_percent": {"O 2p": 70, "U 5f": 20, "H 1s": 2, "F 2p": 1, "the rest": 6}, "shares_within_0.3_eV_of_the_conduction_band_bottom_percent": {"U 5f": 96, "O 2p": 2, "F 2p": 1, "the rest": 1}, "shares_of_the_highest_filled_state_percent": {"O 2p": 91, "U 5f": 4, "F 2p": 1, "the rest": 2}, "shares_of_the_lowest_empty_state_percent": {"U 5f": 99}}, "ground_state": {"method": "r²SCAN+rVV10", "program": "our DFT code", "energy_above_hull_meV_per_atom": 126, "magnetic_order": "none"}, "notes_on_the_results": {"notes": ["What a shell has below the lowest energy that is counted, as in the 2s bands of N, O and F, is left out, so its count can be short. That limit may run through a band here, so the marks and centres of N 2p may depend on it."]}, "run_times": {"this_property": ["Our DFT code, r²SCAN+rVV10 single point with density of states (36 atoms, 48 k-points, 567-point k-mesh for the density of states): 2.0 min on 16 vCPUs (AMD EPYC)."]}}